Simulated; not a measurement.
{"formula": "TiCrB", "space_group": "C2/m", "property": "magnetic ground state among collinear orders", "method": {"name": "r²SCAN", "program": "dft", "known_error": "On metals of V to Ni other than oxides and halides in our tests, it told rightly whether a magnet has a net moment or is an antiferromagnet in 82 of 96, made strong magnets' net moments 14% too large on average, and gave moments to 13 of 22 that have no magnetic order. Its competing phases and elements may have used any of our builds. Put on one zero, their energies agreed within 0.13 meV per atom in nine of ten, but about one magnetic run in fifty ended in another state."}, "notes": ["r²SCAN puts the magnetic metals Cr, Fe and Co too low in energy beside many of their compounds, so one that has been made can seem unstable, most of all where that element is among its competing phases."], "values": {"magnetic_order": "none", "kind_of_order_is_decided_in_this_method": true, "net_moment_μB_per_formula_unit": 0.0}, "structure": {"cell": {"a": 8.612, "b": 3.079, "c": 5.964, "beta": 124.3}, "sites": [["Ti", "4i", 0.0844, 0, 0.3298], ["Cr", "4i", 0.3072, 0, 0.9184], ["B", "4i", 0.3819, 0, 0.3493]], "relaxed_in": "r²SCAN", "starting_structure": "a calculated one from the Alexandria database"}, "ground_state": {"method": "r²SCAN", "program": "dft", "energy_above_hull_meV_per_atom": 107}, "notes_on_the_results": {"notes": ["No lower state came from starting with parallel or opposed spins."]}}